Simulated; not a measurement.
{"formula": "ZrPd3", "space_group": "P6_3/mmc", "property": "relaxed structure and ground state", "method": {"name": "vdW-DF-cx", "program": "VASP 6.6.1", "in_general": "The crystal is relaxed with density functional theory in VASP, a plane-wave PAW code, using vdW-DF-cx, a nonlocal van der Waals functional, with spin. DFT starts from a learned potential's guess (PET-MAD or PET-OMat) where that lies near the starting structure, and from the starting structure too where the guess goes far. A few collinear magnetic orders are tried wherever a moment survives, and the relaxation keeps the starting symmetry unless such an order lowers it. All this is at 0 K, for perfectly ordered crystals, without zero-point energy, spin–orbit coupling or a Hubbard U. VASP gives the energies, forces and stresses, and our own optimiser moves the atoms and the cell, with the stress corrected for the finite cutoff."}, "structure": {"cell": {"a": 5.612, "c": 9.221}, "sites": [["Zr", "2a", 0, 0, 0], ["Zr", "2c", "1/3", "2/3", 0.25], ["Pd", "6g", 0.5, 0, 0], ["Pd", "6h", 0.8304, 0.6608, 0.25]], "relaxed_in": "vdW-DF-cx", "starting_structure": "a measured one from the Crystallography Open Database", "before_relaxation": {"space_group": "P6_3/mmc", "cell": {"a": 5.612, "c": 9.235}, "sites": [["Zr", "2a", 0, 0, 0], ["Zr", "2c", "1/3", "2/3", 0.25], ["Pd", "6g", 0.5, 0, 0], ["Pd", "6h", 0.833, 0.666, 0.25]]}}, "values": {"volume_Å3_per_atom": 15.72, "density_g_per_cm3": 10.84, "formation_energy_eV_per_atom": -0.866, "band_gap_eV": 0.0, "magnetic_order": "none"}, "measured": ["Measured at an unlisted temperature: a = 5.612 Å and c = 9.235 Å (Transactions of the Metallurgical Society of AIME 215, 976, 1959; COD 1523504). The relaxed volume is 0.1% smaller. In the measured cell, the relaxed fractional coordinates put every atom within 0.03 Å of its measured place."], "notes_on_the_results": {"notes": ["Relaxed ZrPd₃: space group P6_3/mmc, 16 atoms in the primitive cell, 15.72 Å³ per atom, 10.84 g/cm³", "Neighbours: Zr1 has 12 Pd (6 at 2.81 and 6 at 2.83 Å) [cuboctahedron]. Zr2 has 12 Pd (6 at 2.81 and 6 at 2.82 Å) [anticuboctahedron]. Pd1 has 8 Pd at 2.81 Å and 4 Zr (2 at 2.81 and 2 at 2.82 Å) [cuboctahedron]. Pd2 has 8 Pd (2 at 2.76, 4 at 2.81 and 2 at 2.86 Å) and 4 Zr (2 at 2.81 and 2 at 2.83 Å) [anticuboctahedron]. The shortest Zr–Zr distance is 3.98 Å.", "Formation energy: −0.866 eV per atom, from hcp Zr (space group P6_3/mmc) and fcc Pd (space group Fm-3m).", "Magnetism: no moments. No lower state came from starting with parallel spins.", "Band gap (vdW-DF-cx): none, so it is a metal. Its electrons could fill whole bands, but these overlap the next by at least 1.03 eV. The density of states at the Fermi level, averaged over about 0.1 eV, is 0.21 per eV per atom."]}, "run_times": {"this_calculation": ["VASP, vdW-DF-cx single point, 4 runs (16 atoms): from 65 s (144 k-points, light settings) to 3.2 min (144 k-points, spin-polarised, light settings) on 32 vCPUs (AMD EPYC), summing to 8.6 min.", "The learned potential PET-OMat, finite-difference Hessian to precondition DFT's relaxation (16 atoms): 12 s on 4 vCPUs (AMD EPYC).", "VASP, vdW-DF-cx relaxation (16 atoms, 108 k-points, 3 steps): 9.1 min on 32 vCPUs (AMD EPYC).", "VASP, vdW-DF-cx single point with band energies (16 atoms, 245 k-points, bands at 64 k-points): 8.0 min on 32 vCPUs (Intel Xeon).", "Together these used 14 vCPU-hours."]}}